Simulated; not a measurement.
{"formula": "Ni2CuAl3", "space_group": "P4/mmm", "property": "surface energy and work function", "of": {"face": "(0 0 1)", "termination": "half a plane of Cu, with Al at 1.53 Å beneath it as cut"}, "method": {"name": "r²SCAN on a slab", "program": "dft", "known_error": "In our r²SCAN tests, work functions were 0.2 eV too low on average and up to 0.7 (37 faces of 16 crystals), and five elements' mean surface energies within 21% of measurement; compounds' are untested."}, "notes": ["The slab has no spin, so any moment that Ni would take up at the face is left out.", "The surface stress is rough: in our test on one face of a metal, it went from 0.8 to 1.9 N/m with the mesh and the thickness.", "The cut leaves half of one plane on each side, and a face that ends in a whole plane can have very different values.", "The cut breaks 47.7 Cu–Al (2.55 Å), 11.9 Cu–Cu (2.90 Å) and 11.9 Ni–Cu (2.91 Å) bonds per nm², for the two new faces together.", "The slab is bare and stoichiometric. A learned potential (PET-OMat) chose its cut and starting positions, from which r²SCAN relaxed it. A reconstruction may have been missed, and no other thickness was tried."], "structure": {"cell": {"a": 2.896, "c": 8.65}, "sites": [["Ni", "2g", 0, 0, 0.3361], ["Cu", "1a", 0, 0, 0], ["Al", "1d", 0.5, 0.5, 0.5], ["Al", "2h", 0.5, 0.5, 0.1766]], "relaxed_in": "r²SCAN", "starting_structure": "a calculated one from the Alexandria database", "slab": {"atoms": 24, "thickness_A": 17.3, "surface_cell": {"a": 2.9, "b": 5.79, "gamma": 90.0}}}, "values": {"surface_energy_J_per_m2": 1.83, "work_function_eV": 4.64, "tensile_surface_stress_averaged_over_directions_N_per_m": 2.8, "outer_atoms_move_out_from_slab_middle_A": {"Cu": -0.11}}, "ground_state": {"method": "r²SCAN", "program": "dft", "energy_above_hull_meV_per_atom": 13, "magnetic_order": "none"}, "notes_on_the_results": {"notes": ["Another cut of this face gives 1.8 J/m², as the mean of its two sides."]}, "run_times": {"this_property": ["The learned potential PET-OMat, first guess at the structure, which DFT may not use (6 atoms): 8 s on 4 vCPUs (AMD EPYC).", "The learned potential PET-OMat, screening and relaxations of candidate slabs, 3 runs (at most 112 atoms): from 24 s (1 face) to 3.5 min (14 faces) on 16 vCPUs (AMD EPYC), summing to 4.9 min.", "r²SCAN relaxation in a fixed cell, 6 runs (cell with vacuum): from 11 s (12 atoms, 169 k-points, 4 steps) to 3.1 min (60 atoms, 39 k-points, 5 steps) on 16 vCPUs, summing to 5.5 min.", "r²SCAN single point, 8 runs: from 12 s (12 atoms, 1,520 k-points) to 2.0 min (60 atoms, 70 k-points, cell with vacuum) on 16 vCPUs (AMD EPYC), summing to 5.9 min.", "r²SCAN single point, 4 runs: from 13 s (6 atoms, 2,888 k-points) to 31 s (6 atoms, 3,136 k-points) on 4 vCPUs (AMD EPYC), summing to 89 s.", "Together these used 4.4 vCPU-hours.", "These runs were for 6 cuts of its faces together."]}}